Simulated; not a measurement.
{"formula": "KPrSiS4", "space_group": "P2_1", "property": "electric field gradients and quadrupole couplings", "method": {"name": "r²SCAN+rVV10", "program": "our DFT code", "known_error": "In our tests on 74 crystals, 83 quadrupole couplings of various elements lay typically 10% from the measured ones, and within 25% four times in five, though small ones can be far off."}, "notes": ["The gradients are for atoms at rest. Vzz is the tensor's principal value of largest size. A coupling is the size of eQVzz/h, for the isotope's tabulated quadrupole moment Q (Stone, IAEA, INDC(NDS)-0833, 2021). A site's number counts its element's sites in the structure's order.", "Any hyperfine field from the 4f moments of Pr is left out.", "The remaining notes are on the crystal's structure and ground state.", "Pr is calculated as trivalent, with its 4f electrons held in the core, so their moment and levels are left out. Its PAW file is pslibrary's, regenerated with an added f projector that was set by agreement with VASP.", "The gap in r²SCAN+rVV10 is usually too narrow, but the 4f levels that are left out, above all Pr's and Tb's, can really lie inside a wide gap, and make the real one narrower still."], "caution": "Some of these results are doubtful; see the notes after them.", "structure": {"cell": {"a": 6.523, "b": 6.617, "c": 8.574, "beta": 107.72}, "sites": [["K", "2a", 0.2223, 0, 0.4324], ["Pr", "2a", 0.2706, 0.0132, 0.9487], ["Si", "2a", 0.2864, 0.4885, 0.1879], ["S", "2a", 0.0917, 0.4878, 0.3423], ["S", "2a", 0.1018, 0.456, 0.9367], ["S", "2a", 0.4834, 0.7506, 0.2221], ["S", "2a", 0.4847, 0.75, 0.7655]], "relaxed_in": "r²SCAN+rVV10", "starting_structure": "a calculated one from the Open Quantum Materials Database"}, "values": {"sites": {"K": {"Vzz_1e21_V_per_m2": 0.83, "asymmetry": 0.45, "Vzz_axis": "at 58° to its shortest bond (to S)", "isotope": "39K", "quadrupole_coupling_size_MHz": 1.21, "highest_NQR_line_MHz": 0.623}, "Pr": {"Vzz_1e21_V_per_m2": null}, "Si": {"Vzz_1e21_V_per_m2": -1.21, "asymmetry": 0.4}, "S1": {"Vzz_1e21_V_per_m2": 10.0, "asymmetry": 0.22, "isotope": "33S", "quadrupole_coupling_size_MHz": 16.8, "highest_NQR_line_MHz": 8.47}, "S2": {"Vzz_1e21_V_per_m2": 8.28, "asymmetry": 0.25, "isotope": "33S", "quadrupole_coupling_size_MHz": 13.9, "highest_NQR_line_MHz": 7.03}, "S3": {"Vzz_1e21_V_per_m2": 8.21, "asymmetry": 0.06, "isotope": "33S", "quadrupole_coupling_size_MHz": 13.8, "highest_NQR_line_MHz": 6.9}, "S4": {"Vzz_1e21_V_per_m2": 8.02, "asymmetry": 0.14, "isotope": "33S", "quadrupole_coupling_size_MHz": 13.5, "highest_NQR_line_MHz": 6.76}}}, "ground_state": {"method": "r²SCAN+rVV10", "program": "our DFT code", "energy_above_hull_meV_per_atom": 0, "magnetic_order_without_4f_moments": "none"}, "notes_on_the_results": {"notes": ["In 10²¹ V/m², Vzz comes out as −7.83 (asymmetry 0.84) at Pr. That isn't given as a value, since the 4f electrons are frozen as a round shell, which leaves out their own gradient.", "Where the asymmetry is near 1, Vzz's sign and axis say little."]}, "run_times": {"this_property": ["Our DFT code, r²SCAN+rVV10 single point with electric field gradients (14 atoms, 120 k-points): 13 s on 16 vCPUs (AMD EPYC)."]}}